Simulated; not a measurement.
{"formula": "Mn9Fe4Ga11", "space_group": "Cmmm", "property": "Bader charges", "method": {"name": "r²SCAN, with Bader's analysis of the density", "program": "our DFT code", "known_error": "In our tests on over 100 crystals, our DFT code's and VASP's mean charges of an element differed by 0.01 e in the median, and by about 0.3 e at most, in perchlorates, where our DFT code's match a calculation with all the electrons."}, "notes": ["Sites are numbered by element in the order of the structure's list, and are given only where an element's atoms differ by 0.05 e or more.", "A Bader charge is not an oxidation state: in a salt it's usually smaller, and in an alloy it also counts how the atoms share the space.", "Our own script averages the atoms' charges, and gives any maximum of the density on a bond between two like atoms of a non-metal or metalloid to those atoms.", "Electrons between the atoms, as in an electride, count as an atom's unless the density has a maximum there.", "The remaining notes are on the crystal's structure and ground state.", "r²SCAN puts the magnetic metals Cr, Fe and Co too low in energy beside many of their compounds, so one that has been made can seem unstable, most of all where that element is among its competing phases.", "r²SCAN can give a metal moments that are too large, or that the real one lacks, and can choose the wrong order.", "r²SCAN's large moments on Mn made several metals' volumes over 5% too large in our tests."], "caution": "The crystal's structure or ground state is in some doubt; see the notes after the results.", "structure": {"cell": {"a": 12.468, "b": 19.78, "c": 2.719}, "sites": [["Mn", "2a", 0, 0, 0], ["Mn", "8p", 0.109, 0.2215, 0], ["Mn", "8p", 0.1139, 0.4113, 0], ["Fe", "8p", 0.1743, 0.0962, 0], ["Ga", "2c", 0.5, 0, 0.5], ["Ga", "4h", 0.2561, 0, 0.5], ["Ga", "4j", 0, 0.1213, 0.5], ["Ga", "4j", 0, 0.3181, 0.5], ["Ga", "8q", 0.2184, 0.316, 0.5]], "relaxed_in": "r²SCAN", "starting_structure": "a calculated one from the Alexandria database"}, "values": {"mean_charges_e": {"Mn": 0.35, "Fe": -0.03, "Ga": -0.27}, "charges_of_unlike_sites_e": {"Mn1": 0.46, "Mn2": 0.33, "Mn3": 0.33, "Ga1": -0.39, "Ga2": -0.18, "Ga3": -0.34, "Ga4": -0.28, "Ga5": -0.25}, "mean_basin_volumes_Å3": {"Mn": 12.7, "Fe": 13.3, "Ga": 15.3}}, "ground_state": {"method": "r²SCAN", "program": "our DFT code", "energy_above_hull_meV_per_atom": 91, "magnetic_order": "ferrimagnetic", "kind_of_order_is_decided_in_this_method": false}, "notes_on_the_results": {"notes": ["The remaining notes are on the crystal's structure and ground state.", "The magnetic order is undecided, since the lowest states are too close to rank with confidence.", "In its magnetic order, a distortion shifts atoms by up to 0.03 Å, which is averaged out in the structure that is given."]}, "run_times": {"this_property": ["Our DFT code, r²SCAN single point with Bader charges (24 atoms, 288 k-points, spin-polarised): 2.6 min on 16 vCPUs (AMD EPYC)."]}}